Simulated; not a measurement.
{"formula": "BaSr3Bi2O", "space_group": "I4mm", "property": "refractive index and optical absorption", "method": {"name": "r²SCAN+rVV10 by independent particles, moved to HSE06's gap, without excitons, local fields, phonons or spin–orbit coupling", "program": "dft", "known_error": "In our test on PbTe, whose gap spin–orbit coupling nearly closes, this method falsely made it a solar cell of 28% efficiency."}, "notes": ["If p, d or f levels of Bi form a band edge, spin–orbit coupling mixes them, which can shrink the spread between polarisations.", "The onsets share the error of HSE06's gap. In our tests on 56 compounds of Tl, Pb or Bi, HSE06 without spin–orbit coupling missed the measured gap by 0.5 eV on average, and was usually too wide.", "Coordinates of k are in the reciprocal axes of the conventional cell.", "The remaining notes are on the crystal's structure and ground state.", "The ground state's two gaps alone don't show whether spin–orbit coupling has inverted the bands.", "Without spin–orbit coupling, the gap in r²SCAN+rVV10 of a compound of Pb, Bi or Po can be far wider than the real one, as it is in PbTe and Bi₂Te₃.", "With spin–orbit coupling a gap in r²SCAN+rVV10 is usually too narrow, unless the bands are inverted, so it needn't be nearer the real one than the gap without."], "caution": "Some of these results are doubtful; see the notes after them.", "structure": {"cell": {"a": 5.041, "c": 17.966}, "sites": [["Ba", "2a", 0, 0, 0], ["Sr", "2a", 0, 0, 0.3346], ["Sr", "4b", 0, 0.5, 0.1768], ["Bi", "2a", 0, 0, 0.5391], ["Bi", "2a", 0, 0, 0.8094], ["O", "2a", 0, 0, 0.1913]], "relaxed_in": "r²SCAN+rVV10", "starting_structure": "a calculated one, made by putting other elements into a structure from the Materials Project or the Crystallography Open Database and relaxing it with the learned potential PET-OMat"}, "values": {"refractive_index_at_long_wavelengths": 2.87, "electronic_permittivity": 8.24, "refractive_index_at_589_nm": 3.47, "refractive_index_at_589_nm_by_polarisation": {"across c": 3.5, "along c": 3.46}, "birefringence_at_long_wavelengths": 0.098, "birefringence_at_589_nm": 0.037, "abbe_number": null, "onset_of_direct_absorption_at_1_per_μm_eV": 1.28, "onset_above_band_gap_eV": 0.03, "onset_of_direct_absorption_at_10_per_μm_eV": 2.16, "direct_absorption_at_589_nm_per_μm": 8.9, "efficiency_of_an_ideal_solar_cell_0.5_μm_thick_by_direct_absorption_percent": 31.8}, "ground_state": {"method": "r²SCAN+rVV10", "program": "dft", "energy_above_hull_meV_per_atom": 0, "magnetic_order": "none"}, "notes_on_the_results": {"notes": ["Spin–orbit coupling takes much of HSE06's gap, so this spectrum, which lacks it, may be far from the real one.", "Every transition is moved up by 0.22 eV, which makes the least direct gap 1.25 eV, as in HSE06. That is also its band gap.", "The transition across r²SCAN+rVV10's least direct gap, at the zone-boundary point k = (0, 0, 1), is allowed: its Kane energy 2|p|²/m is 3.77 eV, as a mean over polarisations (5.7 across c and 0.00 along c). That is summed over the 2 transitions within about 0.03 eV of the lowest.", "Some polarisation reaches 1 per μm at 1.27 eV, and at 1.98 eV all of them do, a spread of 0.71 eV. By axis, it is first reached at 1.27 eV across c and 1.98 eV along c.", "Up to 8 eV, the mean ε₂, smoothed, has peaks of 13 at 3.1 eV and 9.7 at 4.2 eV.", "Light of 589 nm lies above the direct gap, so the index there is the real part of a complex one, which we haven't tested and which can change fast with the wavelength. The mean index rises by 0.3588 from 656 to 486 nm, for an Abbe number of 6.9, which doesn't count, since the crystal absorbs at or near those wavelengths.", "Sunlight (AM1.5G) offers 37.4 mA/cm² above the band gap of 1.25 eV, of which a film 500 nm thick on a mirror, with no reflection at its front, absorbs 36.0. With only the radiative loss of a perfect absorber with that gap, a film's efficiency would be 31.8%.", "Spin–orbit coupling, which is left out, narrows the least direct gap by 0.58 eV, and may move the onsets by as much. The absorption at 589 nm could then be much stronger. A solar cell's efficiency could be far from this one."]}, "run_times": {"this_property": ["HSE06 single point (7 atoms, 64 k-points): 14 s on 16 vCPUs (AMD EPYC).", "r²SCAN+rVV10 single point with independent-particle optics, 2 runs (7 atoms, 64 k-points): 23 s (1 k-point for the optics, 33 empty bands) and 97 s (60 empty bands) on 4 vCPUs (AMD EPYC).", "Together these used 12 vCPU-minutes."]}}